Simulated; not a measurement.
{"material": "amorphous Si₀.₇Be₀.₃O₁.₇ on monolayer MoS₂", "family": "amorphous insulators on monolayer channels", "design": {"channel": "MoS2", "host": "Si", "guest": "Be", "share": 0.3, "nitrogen": 0}, "what": "one periodic stack of amorphous Si₀.₇Be₀.₃O₁.₇ and monolayer MoS₂, with two interfaces", "formula": "Be15Mo12H8O89S24Si35", "method": "A stack is periodic, with one perfect trigonal prismatic sheet of 12 formula units between the two faces of a film of the insulator. The film was melted and quenched alone by the learned potential PET-MAD, with every mass set to 25 u, and four hydrogens on each face, which extra anions balance (two H₂O in an oxide). Restraints kept it within 21 Å, the anions apart, and each hydrogen on an anion near its face. That potential, with D3's dispersion, laid the sheet on the film and set the stack's height. Then r²SCAN+rVV10 relaxed its atoms for up to about eight steps at Γ, and r²SCAN at one other k-point lined up the sheet and the film's middle by the potentials at their atoms. The insulator's edges are medians over 6 cells of the glass alone, which PET-MAD quenched and r²SCAN relaxed. They are from PBE0 with 1/ε∞ of exact exchange, in one snapshot of PET-MAD's zero-point and 300 K vibrations. The sheet is cut from the 2H crystal, as r²SCAN+rVV10 relaxes that. Its edges are the free sheet's in HSE06, each moved as spin–orbit coupling moves r²SCAN's. The code is our DFT code, but for the crystal, the spin–orbit shifts and the glass's ε∞, which are VASP's.", "check_against_measurements": {"summary": "This method failed its check, against 20 barriers for holes by photoemission on MoS₂ and WS₂ of one or more layers. A change of insulator was 1.31 eV off (root mean square), where 0.5 was allowed and predicting no change gives 1.28. The values were 1.0 eV off, and the worst, one each of TiO₂ and ZnO, 2.5 eV. Three changes of channel on silica were 0.95 eV off, against 0.57. Six conduction edges by internal photoemission were from 0.4 eV too low to 1.4 eV too high. These figures are from before hydrogen was tethered to the anions in the melt. The channel's gap, which the barrier for electrons subtracts, is unchecked, as are the density, the permittivity and the bonds.", "properties": {}}, "caveats": ["The barriers rest on the dipoles of the film's faces, which the potential and the assumed amount of hydrogen set, and the standard errors leave that out. The potential feels no long-range field, and nothing keeps a film unpolarised. So a stack's barriers are for the film's middle, between faces whose own can differ by 2 eV. An insulator that is grown on a sheet may meet it quite differently, and its screening of the sheet's gap isn't included.", "A stack has a gap if r²SCAN gives it over 0.3 eV at its one k-point. The others are averaged in, and the mean is unsound if they are the majority.", "By our own rule, a cell is partly crystallised if its cations' strongest Bragg peak is over half a perfect crystal's. Glassy ones have 0.15 to 0.4 of it, and some lie between.", "The hybrid's gaps of these glasses can miss those of real films by about 2 eV either way. Silica's is 9.9 eV against a measured 8.9 (Afanas'ev and Stesmans, 2000).", "The quick quench leaves defects in some films, such as molecules of water, or silicon with under four anions."], "against_photoemission": "This very pair wasn't compared. In the check's SiO₂ on monolayer MoS₂, the insulator's conduction edge over the channel's valence edge is 1.41 eV above one group's measured value. In the check's SiO₂ on multilayer MoS₂, the insulator's conduction edge over the channel's valence edge is 0.97 eV above one group's measured value. This design may miss by another amount.", "this_stack": {"electron_barrier_ev": 2.246, "hole_barrier_ev": 4.711, "r2scan_gap_at_one_k_point_ev": 2.122}, "mean_of_all_stacks": {"electron_barrier_ev": 3.12, "hole_barrier_ev": 3.838, "percent_with_a_gap": 87.5}, "partly_crystallised": false, "strongest_bragg_peak_of_the_cations": 0.215, "closest_pair_across_without_hydrogen": {"atoms": "S–O", "angstrom": 2.83}, "hydrogens_on_no_anion": 0, "oxygens_with_two_or_more_hydrogens": 0, "silicons_with_under_four_anions": 0, "quench_ps": 14.7, "structure_from_learned_potential": {"lattice_angstrom": [[11.0, 0.0, 0.0], [-5.5, 9.526, 0.0], [0.0, 0.0, 27.299]], "sites_fractional": [["Mo", 0.1507, 0.6672, 0.0566], ["S", 0.8189, 0.3355, 0.0001], ["S", 0.8182, 0.3347, 0.1138], ["Mo", 0.3166, 0.0012, 0.0573], ["S", 0.9848, 0.6681, 0.9998], ["S", 0.9851, 0.6681, 0.1138], ["Mo", 0.1501, 0.168, 0.0567], ["S", 0.8183, 0.8339, 0.9995], ["S", 0.8179, 0.8352, 0.1135], ["Mo", 0.3175, 0.5015, 0.0565], ["S", 0.9851, 0.1686, 0.9994], ["S", 0.9836, 0.1676, 0.1135], ["Mo", 0.4856, 0.8345, 0.0563], ["S", 0.1511, 0.5015, 0.9996], ["S", 0.1513, 0.5015, 0.1135], ["Mo", 0.4832, 0.3349, 0.0564], ["S", 0.1505, 0.0012, 0.0001], ["S", 0.1499, 0.0017, 0.114], ["Mo", 0.6513, 0.6682, 0.0566], ["S", 0.3163, 0.3344, 0.9996], ["S", 0.3168, 0.3352, 0.1136], ["Mo", 0.8189, 0.0013, 0.056], ["S", 0.4849, 0.6677, 0.9995], ["S", 0.4846, 0.668, 0.1134], ["Mo", 0.6512, 0.1681, 0.0566], ["S", 0.3178, 0.8351, 0.9999], ["S", 0.318, 0.8338, 0.1134], ["Mo", 0.8186, 0.5016, 0.0568], ["S", 0.4817, 0.1663, 0.0004], ["S", 0.4843, 0.1705, 0.1132], ["Mo", 0.9841, 0.8341, 0.0569], ["S", 0.6512, 0.501, 1.0], ["S", 0.6511, 0.5016, 0.1136], ["Mo", 0.9851, 0.3346, 0.0567], ["S", 0.6518, 0.0018, 0.9993], ["S", 0.6533, 0.0014, 0.1128], ["Be", 0.2816, 0.491, 0.7663], ["O", 0.8646, 0.012, 0.4139], ["O", 0.7741, 0.7348, 0.416], ["O", 0.3071, 0.0195, 0.3835], ["O", 0.7011, 0.072, 0.3622], ["Si", 0.0422, 0.8099, 0.665], ["Be", 0.2719, 0.4957, 0.6866], ["O", 0.7988, 0.2043, 0.5958], ["Si", 0.592, 0.1207, 0.7312], ["Be", 0.6474, 0.776, 0.7926], ["Si", 0.7199, 0.083, 0.6348], ["O", 0.5663, 0.5788, 0.3207], ["O", 0.6819, 0.109, 0.7753], ["Si", 0.1959, 0.1143, 0.6613], ["O", 0.52, 0.0455, 0.1991], ["O", 0.0243, 0.2181, 0.237], ["O", 0.2233, 0.9349, 0.7892], ["Si", 0.8382, 0.6862, 0.7452], ["O", 0.2706, 0.2736, 0.536], ["O", 0.6374, 0.7634, 0.2461], ["Si", 0.5538, 0.4391, 0.3454], ["O", 0.4036, 0.9606, 0.4625], ["O", 0.5027, 0.4022, 0.873], ["O", 0.623, 0.25, 0.9106], ["O", 0.6954, 0.2436, 0.256], ["Si", 0.0521, 0.6445, 0.3833], ["O", 0.6003, 0.5036, 0.6723], ["O", 0.416, 0.5657, 0.7174], ["Si", 0.5665, 0.9364, 0.3389], ["O", 0.1783, 0.1484, 0.2953], ["O", 0.4335, 0.9936, 0.7274], ["O", 0.3396, 0.7203, 0.8684], ["O", 0.8906, 0.7092, 0.6882], ["O", 0.5009, 0.375, 0.589], ["O", 0.1994, 0.1947, 0.3973], ["O", 0.7493, 0.5882, 0.583], ["Be", 0.7971, 0.2273, 0.3751], ["O", 0.6088, 0.0151, 0.8663], ["O", 0.1791, 0.6382, 0.5644], ["O", 0.106, 0.3727, 0.5575], ["Si", 0.6753, 0.7324, 0.3002], ["O", 0.5285, 0.6372, 0.8263], ["O", 0.7718, 0.5331, 0.8928], ["Si", 0.5715, 0.6197, 0.6976], ["Si", 0.9419, 0.695, 0.2868], ["O", 0.8662, 0.335, 0.3316], ["Be", 0.037, 0.3991, 0.3432], ["O", 0.6915, 0.706, 0.7426], ["O", 0.7323, 0.5479, 0.4856], ["Si", 0.0465, 0.1753, 0.2919], ["Si", 0.8359, 0.3663, 0.5993], ["O", 0.0875, 0.6829, 0.8336], ["O", 0.0087, 0.1942, 0.8287], ["Si", 0.1973, 0.0563, 0.4123], ["Si", 0.8999, 0.8867, 0.4313], ["Si", 0.8212, 0.5627, 0.5341], ["Si", 0.691, 0.8604, 0.6181], ["O", 0.6002, 0.9387, 0.6092], ["O", 0.5373, 0.8361, 0.7899], ["Si", 0.3719, 0.2355, 0.567], ["O", 0.1122, 0.4576, 0.8593], ["O", 0.2931, 0.3991, 0.8144], ["O", 0.2263, 0.0517, 0.4706], ["O", 0.2578, 0.5232, 0.6346], ["Be", 0.3351, 0.1936, 0.2957], ["O", 0.4295, 0.1528, 0.5334], ["O", 0.4189, 0.1426, 0.2695], ["Si", 0.1832, 0.6136, 0.838], ["Be", 0.0864, 0.8031, 0.8045], ["Be", 0.137, 0.3444, 0.8366], ["O", 0.9899, 0.4549, 0.623], ["O", 0.1164, 0.2038, 0.6652], ["Si", 0.3326, 0.8988, 0.4088], ["Be", 0.9253, 0.0741, 0.7901], ["Be", 0.9589, 0.0511, 0.6812], ["O", 0.8718, 0.5295, 0.2697], ["O", 0.8264, 0.7411, 0.3024], ["O", 0.7963, 0.0498, 0.5006], ["O", 0.825, 0.4187, 0.5449], ["Si", 0.2765, 0.9696, 0.7349], ["Si", 0.6409, 0.3781, 0.8783], ["O", 0.0416, 0.7205, 0.3333], ["O", 0.8961, 0.5797, 0.4095], ["O", 0.5221, 0.4299, 0.7774], ["Si", 0.1403, 0.4981, 0.5962], ["O", 0.5245, 0.9764, 0.2883], ["O", 0.0424, 0.9612, 0.6603], ["Si", 0.5354, 0.1057, 0.2543], ["O", 0.9133, 0.8959, 0.4902], ["O", 0.1126, 0.3157, 0.3291], ["Be", 0.2315, 0.2728, 0.3497], ["Si", 0.7555, 0.5801, 0.4276], ["O", 0.173, 0.8379, 0.6986], ["O", 0.9061, 0.0513, 0.3142], ["Si", 0.1182, 0.7435, 0.56], ["Si", 0.8682, 0.9728, 0.5309], ["O", 0.0053, 0.0931, 0.5593], ["O", 0.7856, 0.5239, 0.7546], ["Si", 0.6429, 0.3883, 0.7717], ["O", 0.1801, 0.7614, 0.417], ["O", 0.7788, 0.9448, 0.8078], ["Be", 0.4252, 0.7083, 0.8189], ["O", 0.6126, 0.7297, 0.6525], ["O", 0.2785, 0.6188, 0.79], ["Si", 0.8931, 0.1456, 0.4544], ["Si", 0.461, 0.466, 0.8263], ["O", 0.6527, 0.3841, 0.3227], ["O", 0.6705, 0.3386, 0.8234], ["O", 0.052, 0.224, 0.4764], ["Si", 0.6517, 0.9856, 0.8144], ["O", 0.9472, 0.7894, 0.7833], ["O", 0.8155, 0.0035, 0.6495], ["O", 0.9688, 0.1042, 0.7355], ["Si", 0.3276, 0.0132, 0.5016], ["O", 0.0606, 0.7617, 0.6123], ["Be", 0.6895, 0.1619, 0.8911], ["O", 0.5903, 0.265, 0.7325], ["O", 0.2755, 0.1074, 0.7098], ["O", 0.2847, 0.1354, 0.6129], ["Be", 0.0875, 0.2495, 0.7172], ["O", 0.0404, 0.9192, 0.4039], ["O", 0.7628, 0.851, 0.5685], ["O", 0.0955, 0.5309, 0.3708], ["O", 0.6079, 0.4703, 0.4019], ["O", 0.4363, 0.8657, 0.3762], ["O", 0.7192, 0.3742, 0.6333], ["O", 0.1684, 0.4024, 0.7278], ["O", 0.86, 0.2492, 0.4253], ["O", 0.9814, 0.6846, 0.5249], ["O", 0.0291, 0.7873, 0.2398], ["O", 0.679, 0.1309, 0.6825], ["O", 0.3935, 0.3219, 0.3341], ["O", 0.6536, 0.8461, 0.3354], ["Si", 0.1119, 0.2443, 0.5324], ["O", 0.2392, 0.8918, 0.5407], ["O", 0.8486, 0.2195, 0.8906], ["Si", 0.6426, 0.4633, 0.6203], ["Be", 0.8064, 0.0058, 0.3559], ["Si", 0.7744, 0.3749, 0.2934], ["H", 0.662, 0.7276, 0.218], ["H", 0.4464, 0.95, 0.1945], ["H", 0.0794, 0.8875, 0.2449], ["H", 0.9288, 0.1748, 0.2257], ["H", 0.3675, 0.8135, 0.8801], ["H", 0.8607, 0.5611, 0.8771], ["H", 0.9108, 0.3179, 0.8964], ["H", 0.9379, 0.1932, 0.8543]]}, "structure_after_r2scan": {"lattice_angstrom": [[11.0, 0.0, 0.0], [-5.5, 9.526, 0.0], [0.0, 0.0, 27.299]], "sites_fractional": [["Mo", 0.1349, 0.6653, 0.0539], ["S", 0.8033, 0.3333, 0.997], ["S", 0.8009, 0.3316, 0.1111], ["Mo", 0.3012, 0.999, 0.0542], ["S", 0.9686, 0.6652, 0.9964], ["S", 0.9682, 0.6654, 0.111], ["Mo", 0.1351, 0.1656, 0.0538], ["S", 0.8024, 0.8315, 0.9958], ["S", 0.8011, 0.8322, 0.1104], ["Mo", 0.3016, 0.4991, 0.0534], ["S", 0.97, 0.167, 0.9962], ["S", 0.9673, 0.1643, 0.1107], ["Mo", 0.4692, 0.8326, 0.0529], ["S", 0.1344, 0.4989, 0.9964], ["S", 0.1355, 0.4989, 0.1111], ["Mo", 0.4676, 0.3322, 0.0534], ["S", 0.1352, 0.9989, 0.9967], ["S", 0.1342, 0.9986, 0.1112], ["Mo", 0.635, 0.6655, 0.053], ["S", 0.3009, 0.332, 0.9962], ["S", 0.3016, 0.3328, 0.1108], ["Mo", 0.8024, 0.9989, 0.0525], ["S", 0.4681, 0.6651, 0.9958], ["S", 0.469, 0.6662, 0.1103], ["Mo", 0.6348, 0.1659, 0.0533], ["S", 0.301, 0.8326, 0.9965], ["S", 0.3032, 0.8322, 0.1108], ["Mo", 0.8019, 0.4989, 0.0538], ["S", 0.4655, 0.1639, 0.997], ["S", 0.4686, 0.1675, 0.1105], ["Mo", 0.9683, 0.8318, 0.0536], ["S", 0.6348, 0.4979, 0.9964], ["S", 0.6347, 0.4993, 0.1107], ["Mo", 0.9686, 0.3324, 0.054], ["S", 0.6355, 0.0001, 0.9954], ["S", 0.6371, 0.9988, 0.1094], ["Be", 0.277, 0.4935, 0.7666], ["O", 0.8741, 0.0116, 0.4141], ["O", 0.7859, 0.7352, 0.4161], ["O", 0.3206, 0.0204, 0.3867], ["O", 0.7095, 0.0711, 0.3627], ["Si", 0.044, 0.8134, 0.6686], ["Be", 0.2759, 0.4973, 0.6865], ["O", 0.792, 0.2022, 0.5972], ["Si", 0.5828, 0.1211, 0.7292], ["Be", 0.6473, 0.7794, 0.7922], ["Si", 0.7026, 0.0721, 0.6319], ["O", 0.5791, 0.5783, 0.3235], ["O", 0.6882, 0.1095, 0.7672], ["Si", 0.191, 0.1166, 0.6614], ["O", 0.5251, 0.0486, 0.1999], ["O", 0.0471, 0.2285, 0.2397], ["O", 0.2069, 0.956, 0.7952], ["Si", 0.8358, 0.6882, 0.7472], ["O", 0.2825, 0.2769, 0.5365], ["O", 0.6418, 0.7586, 0.248], ["Si", 0.5652, 0.4381, 0.348], ["O", 0.4121, 0.9566, 0.4658], ["O", 0.4986, 0.4027, 0.871], ["O", 0.6214, 0.2521, 0.9089], ["O", 0.7016, 0.2398, 0.2586], ["Si", 0.061, 0.6425, 0.3859], ["O", 0.6018, 0.5043, 0.6742], ["O", 0.4177, 0.5711, 0.7169], ["Si", 0.5749, 0.9342, 0.3399], ["O", 0.1883, 0.1472, 0.3007], ["O", 0.4229, 0.0064, 0.7396], ["O", 0.3405, 0.7252, 0.8664], ["O", 0.8912, 0.7101, 0.6905], ["O", 0.5083, 0.3698, 0.5918], ["O", 0.215, 0.197, 0.4013], ["O", 0.7517, 0.5899, 0.5857], ["Be", 0.8047, 0.226, 0.3761], ["O", 0.6063, 0.0249, 0.8601], ["O", 0.1802, 0.6342, 0.5658], ["O", 0.1124, 0.3717, 0.5564], ["Si", 0.6855, 0.7305, 0.3013], ["O", 0.5268, 0.6394, 0.8246], ["O", 0.7662, 0.5335, 0.8848], ["Si", 0.5726, 0.6222, 0.6977], ["Si", 0.9519, 0.6921, 0.2883], ["O", 0.877, 0.334, 0.3331], ["Be", 0.0464, 0.3976, 0.346], ["O", 0.6909, 0.7089, 0.7425], ["O", 0.7414, 0.5537, 0.4883], ["Si", 0.0579, 0.176, 0.294], ["Si", 0.8415, 0.3672, 0.6018], ["O", 0.0894, 0.6922, 0.8327], ["O", 0.0084, 0.1982, 0.8285], ["Si", 0.2093, 0.0561, 0.4148], ["Si", 0.9113, 0.8875, 0.4312], ["Si", 0.8273, 0.5673, 0.5374], ["Si", 0.6971, 0.8586, 0.6166], ["O", 0.6032, 0.9293, 0.6012], ["O", 0.5372, 0.8384, 0.7868], ["Si", 0.3781, 0.2337, 0.5688], ["O", 0.1103, 0.4634, 0.8577], ["O", 0.2903, 0.4031, 0.8135], ["O", 0.2325, 0.0452, 0.4733], ["O", 0.2662, 0.5196, 0.6335], ["Be", 0.3454, 0.1924, 0.299], ["O", 0.4356, 0.1493, 0.5364], ["O", 0.4261, 0.1385, 0.2731], ["Si", 0.1827, 0.6204, 0.837], ["Be", 0.0788, 0.8136, 0.8085], ["Be", 0.1354, 0.3483, 0.837], ["O", 0.9967, 0.4458, 0.6248], ["O", 0.1094, 0.2046, 0.6636], ["Si", 0.3431, 0.8973, 0.4115], ["Be", 0.927, 0.0771, 0.7904], ["Be", 0.9538, 0.0545, 0.6812], ["O", 0.8794, 0.5266, 0.2713], ["O", 0.8374, 0.7408, 0.3026], ["O", 0.8076, 0.0488, 0.5017], ["O", 0.8331, 0.4241, 0.5479], ["Si", 0.2665, 0.9843, 0.7416], ["Si", 0.6345, 0.3754, 0.8754], ["O", 0.0474, 0.7161, 0.3359], ["O", 0.9068, 0.579, 0.4136], ["O", 0.5171, 0.4295, 0.7753], ["Si", 0.1457, 0.4936, 0.5963], ["O", 0.5311, 0.9719, 0.2893], ["O", 0.0396, 0.9616, 0.6601], ["Si", 0.5417, 0.1024, 0.2558], ["O", 0.925, 0.8967, 0.4901], ["O", 0.1211, 0.3132, 0.3325], ["Be", 0.241, 0.2687, 0.3522], ["Si", 0.766, 0.5812, 0.4299], ["O", 0.1696, 0.8485, 0.7059], ["O", 0.915, 0.0506, 0.3143], ["Si", 0.1247, 0.7442, 0.5644], ["Si", 0.8819, 0.9732, 0.5314], ["O", 0.0188, 0.0944, 0.5596], ["O", 0.7843, 0.527, 0.7578], ["Si", 0.6384, 0.3877, 0.77], ["O", 0.1897, 0.761, 0.4192], ["O", 0.7785, 0.9488, 0.8066], ["Be", 0.4248, 0.7132, 0.8172], ["O", 0.6165, 0.7294, 0.6515], ["O", 0.2766, 0.624, 0.7886], ["Si", 0.9024, 0.1439, 0.4549], ["Si", 0.4585, 0.468, 0.8247], ["O", 0.6641, 0.3823, 0.326], ["O", 0.6524, 0.3234, 0.8206], ["O", 0.0619, 0.2222, 0.4764], ["Si", 0.652, 0.991, 0.8096], ["O", 0.939, 0.7933, 0.7861], ["O", 0.807, 0.0042, 0.6509], ["O", 0.9688, 0.107, 0.7354], ["Si", 0.3348, 0.0088, 0.5045], ["O", 0.0742, 0.7612, 0.6183], ["Be", 0.6873, 0.1657, 0.8883], ["O", 0.6007, 0.2746, 0.7274], ["O", 0.2687, 0.1176, 0.7116], ["O", 0.284, 0.1354, 0.6142], ["Be", 0.0857, 0.2521, 0.7165], ["O", 0.0526, 0.9213, 0.4042], ["O", 0.7825, 0.8527, 0.5703], ["O", 0.1045, 0.5288, 0.3741], ["O", 0.6186, 0.4694, 0.4047], ["O", 0.447, 0.8653, 0.3785], ["O", 0.7322, 0.3828, 0.6372], ["O", 0.1688, 0.4051, 0.7267], ["O", 0.8677, 0.2471, 0.4264], ["O", 0.9869, 0.6925, 0.5303], ["O", 0.0435, 0.7817, 0.2418], ["O", 0.6228, 0.0957, 0.6747], ["O", 0.4048, 0.3219, 0.3368], ["O", 0.6639, 0.8451, 0.3365], ["Si", 0.1228, 0.245, 0.5321], ["O", 0.2482, 0.8905, 0.5448], ["O", 0.8467, 0.2221, 0.8882], ["Si", 0.6483, 0.464, 0.6232], ["Be", 0.8147, 0.0046, 0.3559], ["Si", 0.7833, 0.372, 0.2951], ["H", 0.6677, 0.7298, 0.2185], ["H", 0.4443, 0.9596, 0.1919], ["H", 0.0978, 0.882, 0.2453], ["H", 0.9657, 0.1734, 0.2198], ["H", 0.3683, 0.813, 0.8828], ["H", 0.8593, 0.5549, 0.8753], ["H", 0.909, 0.3192, 0.8963], ["H", 0.9358, 0.1969, 0.854]]}, "definitions": "The barrier for holes is the channel's valence edge less the insulator's, and that for electrons is the insulator's conduction edge less the channel's. By our own rule, the glass's valence edge passes over one filled level for every 20 anions, which in oxides usually puts it 0.2 to 0.7 eV under the highest, and with nitrogen can put it further. Its conduction edge passes over up to as many empty levels that are spread over fewer than ten atoms.", "run_times": ["r²SCAN and HSE06 on the channel in our DFT code, 2 runs (3 to 12 atoms): 8 to 30 s each on 16 vCPUs (AMD EPYC, Intel Xeon).", "melt, quench and vibrations of the glass with PET-MAD, 6 runs (124 atoms): 3,229 to 3,577 s each on 4 vCPUs (AMD EPYC).", "r²SCAN relaxation of the glass in our DFT code, 6 runs (124 atoms): 152 to 653 s each on 16 vCPUs (AMD EPYC).", "levels of the glass in our DFT code, once with HSE06 and twice with dielectric-dependent PBE0, 6 runs (124 atoms): 196 to 462 s each on 16 vCPUs (AMD EPYC, Intel Xeon).", "melt and quench of the film with PET-MAD, 16 runs (147 atoms): 2,085 to 3,299 s each on 4 vCPUs (AMD EPYC).", "relaxation of the sheet on the film with PET-MAD and D3, 16 runs (183 atoms): 360 to 866 s each on 4 vCPUs (AMD EPYC).", "r²SCAN+rVV10 relaxation of the stack in our DFT code, 16 runs (183 atoms): 58 to 315 s each on 16 vCPUs (AMD EPYC, Intel Xeon)."]}